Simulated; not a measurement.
{"formula": "Cu2HgSnTe3Se", "space_group": "Cm", "property": "quasiparticle band gap", "method": {"name": "G₀W₀ from HSE06 with the DFT code's correction for the incomplete basis, without phonons or spin–orbit coupling", "program": "The DFT code, with the basis correction from", "known_error": "In our tests on 40 compounds of Cu, G₀W₀ from HSE06 with the basis correction and the self-energy's diagonal alone missed 27 measured band gaps by 0.2 eV on average (by 5% in the median) and by 0.9 at worst, and was too wide in 20 and too narrow in 7. It lay from 0.15 eV above to 0.96 eV above the 13 measured optical gaps, which excitons can lower, and differed from them by 14% in the median. Spin–orbit coupling was included in 1 of those tests."}, "notes": ["Spin–orbit coupling on Hg, Sn and Te can narrow the gap by tenths of an eV or more where their p or d states form a band edge, above all a degenerate one.", "Coordinates of k are in the reciprocal axes of the conventional cell.", "The remaining notes are on the crystal's structure and ground state.", "r²SCAN+rVV10 puts Cu's and Ag's filled d levels too high, so such a compound's gap is typically 0.6 to 1.1 eV too narrow, and can close."], "caution": "Some of these results are doubtful; see the notes after them.", "structure": {"cell": {"a": 8.655, "b": 8.669, "c": 7.407, "beta": 125.39}, "sites": [["Cu", "4b", 0, 0.2369, 0], ["Hg", "2a", 0.4895, 0, 0.4827], ["Sn", "2a", 0.0054, 0, 0.4811], ["Te", "2a", 0.6091, 0, 0.2001], ["Te", "4b", 0.1389, 0.2472, 0.775], ["Se", "2a", 0.1045, 0, 0.2092]], "relaxed_in": "r²SCAN+rVV10", "starting_structure": "a calculated one from the Open Quantum Materials Database"}, "values": {"band_gap_eV": 0.43, "gap_type": "direct, or nearly so", "valence_top_at": "Γ", "conduction_bottom_at": "Γ", "least_direct_gap_eV": 0.43, "numerical_error_eV": 0.25, "quasiparticle_weight_at_valence_top": 0.72, "quasiparticle_weight_at_conduction_bottom": 0.75, "gap_between_the_same_states_in_HSE06_eV": 0.35, "gap_between_the_same_states_with_bare_exchange_eV": 5.4, "band_gap_with_spin_orbit_eV": null}, "ground_state": {"method": "r²SCAN+rVV10", "program": "dft", "energy_above_hull_meV_per_atom": 16, "band_gap_eV": 0.0, "band_gap_with_spin_orbit_eV": 0.0, "magnetic_order": "none"}, "notes_on_the_results": {"notes": ["Other k-points, in another valley or along a flat band, lie so near an edge in energy that whether the gap is direct is too close to tell. Taken at face value, the conduction band is about as high at the zone-boundary point k = (1, 0, −0.5) as at Γ.", "On 64 k-points, with the screening and the empty bands cut off at 100 eV, G₀W₀'s gap is an unconverged 0.23 eV between the final edge states. Extrapolating the mesh, from 32 and 64 points, changes that by +0.04 eV. The DFT code's own correction for the incomplete basis, taken from two further runs on that finer mesh, one without it and one with it and with the program's own choice of bands and screening cutoff, changes it by +0.15 eV. The numerical error is about ±0.25 eV, mostly from the basis. The basis's share of that error isn't measured for this crystal, but is taken as 40% of the correction, and at least 0.25 eV.", "The compact d levels of Cu converge very slowly with the basis in GW, so where they form a band edge, the gap rests on the DFT code's correction for that basis, and may be off by a few tenths of an eV.", "The gap with spin–orbit coupling isn't given. The coupling's effect is taken from r²SCAN's band edges, and without a hybrid the crystal has hardly any gap.", "As is usual, this G₀W₀ takes only the self-energy's diagonal, and linearises the quasiparticle equation. The weights Z are from the runs without the basis correction.", "The DFT code gives the quasiparticle levels and their correction for the basis, and our own scripts extrapolate them in k-points and interpolate them onto a denser mesh of k-points."]}, "run_times": {"this_property": ["G₀W₀@HSE06 quasiparticle energies with their ground state (8 atoms, 32 k-points, 582 bands, 100 eV screening cutoff): 59 s on 16 vCPUs (AMD EPYC).", "G₀W₀@HSE06 quasiparticle energies with their ground state (8 atoms, 4×4×4 k-mesh, 582 bands, 100 eV screening cutoff): 47 s on 60 vCPUs (AMD EPYC).", "r²SCAN+rVV10 single point with band energies (8 atoms, 200 k-points, bands at 21 k-points): 37 s on 4 vCPUs (Intel Xeon 6975P-C).", "G₀W₀@HSE06 quasiparticle energies without the basis correction, with their ground state (8 atoms, 4×4×4 k-mesh, 582 bands, 100 eV screening cutoff): 7.3 min on 4 vCPUs (Intel Xeon).", "G₀W₀@HSE06 quasiparticle energies with the basis correction, with their ground state (8 atoms, 4×4×4 k-mesh, 367 bands, 100 eV screening cutoff): 4.9 min on 4 vCPUs (Intel Xeon).", "r²SCAN single point (8 atoms, 45 k-points): 14 s on 4 vCPUs (AMD EPYC).", "r²SCAN single point (8 atoms, 384 k-points): 22 s on 16 vCPUs (AMD EPYC).", "r²SCAN single point with band energies (8 atoms, 200 k-points, bands at 303 k-points): 37 s on 16 vCPUs (AMD EPYC).", "r²SCAN single point with band energies, 2 runs (8 atoms, 200 k-points): 31 s (bands at 9 k-points) and 33 s (bands at 14 k-points) on 4 vCPUs (AMD EPYC).", "Together these used 2.3 vCPU-hours."]}}